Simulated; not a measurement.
{"formula": "BaSrNi2O6", "space_group": "P-6m2", "property": "electronic permittivity and Born charges", "method": {"name": "HSE06 perturbation theory, with the ions held, on the structure from r²SCAN+U (U = 2.4 eV on Ni)", "program": "dft", "known_error": "In our tests of HSE06 on 19 crystals without moments, the electronic permittivity was typically 2% from the measured one, and at worst 35% too low."}, "notes": ["The indices and the reflectance, at normal incidence, hold well below the gap and above the vibrations, and the polarisability is by Clausius and Mossotti's relation. A single permittivity is a mean over directions, and the single index and the reflectance follow from the mean electronic permittivity. The principal indices are listed lowest first, and the birefringence is their spread.", "Tensors have x along a and y in the plane of a and b, and a Born tensor is that of the atom at its site's listed position, with a row for each direction of the field. An element's sites are numbered in the structure's order.", "The remaining notes are on the crystal's structure and ground state.", "In a compound of low-spin Fe, Co or Ni without moments, the gap in r²SCAN+U can be too wide as well as too narrow."], "caution": "Some of these results are doubtful; see the notes after them.", "structure": {"cell": {"a": 5.527, "c": 4.759}, "sites": [["Ba", "1a", 0, 0, 0], ["Sr", "1d", "1/3", "2/3", 0.5], ["Ni", "2i", "2/3", "1/3", 0.2498], ["O", "3j", 0.5162, 0.4838, 0], ["O", "3k", 0.8164, 0.1836, 0.5]], "relaxed_in": "r²SCAN+U (U = 2.4 eV on Ni)", "starting_structure": "a calculated one, made by putting other elements into a structure from the Materials Project or the Crystallography Open Database and relaxing it with the learned potential PET-OMat"}, "values": {"electronic_permittivity": 5.27, "refractive_index": 2.3, "principal_refractive_indices": [2.02, 2.02, 2.768], "birefringence": 0.748, "reflectance_below_the_gap": 0.155, "electronic_polarisability_Å3_per_formula_unit": 17.7, "electronic_permittivity_tensor": [[4.08, 0, 0], [0, 4.08, 0], [0, 0, 7.66]], "born_charges_e": [{"site": "Ba", "mean": 3.04, "tensor": [[3.25, 0, 0], [0, 3.25, 0], [0, 0, 2.62]]}, {"site": "Sr", "mean": 2.92, "tensor": [[3.02, 0, 0], [0, 3.02, 0], [0, 0, 2.73]]}, {"site": "Ni", "mean": 2.7, "tensor": [[1.28, 0, 0], [0, 1.28, 0], [0, 0, 5.53]]}, {"site": "O1", "mean": -1.92, "tensor": [[-1.74, 0.36, 0], [0.36, -1.33, 0], [0, 0, -2.69]]}, {"site": "O2", "mean": -1.87, "tensor": [[-1.7, 0.5, 0], [0.5, -1.12, 0], [0, 0, -2.77]]}]}, "ground_state": {"method": "r²SCAN+U", "program": "dft", "energy_above_hull_meV_per_atom": 21, "magnetic_order": "none"}, "notes_on_the_results": {"notes": ["The structure's stability wasn't tested in HSE06. In r²SCAN+U a vibration at Γ is imaginary, at 38i cm⁻¹."]}, "run_times": {"this_property": ["HSE06 single point (10 atoms, 4×4×4 k-mesh): 13 s on 16 vCPUs (AMD EPYC).", "HSE06 DFPT permittivity and Born charges with their ground state (10 atoms, 4×4×4 k-mesh, further k-points of its own for the field's response): 44 s on 16 vCPUs (AMD EPYC).", "Together these used 15 vCPU-minutes."]}}